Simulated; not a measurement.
{"formula": "SrZrSe3", "space_group": "Pnma", "property": "spin–orbit splittings at the band edges", "method": {"name": "r²SCAN with spin–orbit coupling", "program": "dft", "known_error": "In our tests on 11 semiconductors with no atom heavier than tellurium, r²SCAN's split-off energies were typically 5% under the measured ones (in Carrier and Wei, arXiv:cond-mat/0403409), while its gaps are usually too narrow, and its spin splittings have had only one test against measurement (Sakano et al., arXiv:1205.3005)."}, "notes": ["The bands, and so the gap, were made self-consistent with spin–orbit coupling, with no atom moved.", "The crystal has an inversion, which with time reversal keeps every level twofold, so no band's spins are split."], "caution": "The crystal's structure or ground state is in some doubt; see the notes after the results.", "values": {"r²SCAN_gap_without_the_coupling_eV": 0.41, "r²SCAN_gap_with_the_coupling_eV": 0.37, "valence_top_at": "Γ", "conduction_bottom_at": "Γ", "valence_spin_splitting_meV": 0, "valence_spin_splitting_coefficient_α_eV_Å": 0, "conduction_spin_splitting_meV": 0, "conduction_spin_splitting_coefficient_α_eV_Å": 0}, "structure": {"cell": {"a": 8.955, "b": 3.968, "c": 14.495}, "sites": [["Sr", "4c", 0.0619, 0.25, 0.1782], ["Zr", "4c", 0.3293, 0.25, 0.9429], ["Se", "4c", 0.2082, 0.25, 0.7813], ["Se", "4c", 0.3398, 0.25, 0.5139], ["Se", "4c", 0.4815, 0.25, 0.108]], "relaxed_in": "r²SCAN+rVV10", "starting_structure": "a calculated one from the Materials Project"}, "ground_state": {"method": "r²SCAN+rVV10", "program": "dft", "energy_above_hull_meV_per_atom": 0, "magnetic_order": "none"}, "notes_on_the_results": {"notes": ["Without the coupling, neither edge is a threefold level that lies clear of the other bands, so no split-off energy is given.", "The remaining notes are on the crystal's structure and ground state.", "In r²SCAN+rVV10, a gap as narrow as this crystal's is often half the real one, or less."]}, "run_times": {"this_property": ["r²SCAN single point, 2 runs (20 atoms): 16 s (20 k-points) and 39 s (84 k-points) on 4 vCPUs (AMD EPYC).", "r²SCAN single point with band energies (20 atoms, 48 k-points, bands at 81 k-points): 24 s on 16 vCPUs (AMD EPYC).", "r²SCAN single point with band energies (20 atoms, 48 k-points, bands at 4 k-points): 22 s on 4 vCPUs (AMD EPYC).", "r²SCAN+SOC single point with band energies (20 atoms, 36 k-points, with a search for the band edges over many further k-points): 50 s on 16 vCPUs (AMD EPYC).", "Together these used 25 vCPU-minutes."]}}